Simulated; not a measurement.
{"title": "A matched pair for the selective deposition of HfO₂: Hf(NMe₂)₄, with BuSH as the inhibitor, on W(110) and on nitrided HfO₂", "precursor": "Hf(NMe₂)₄ [tetrakis(dimethylamido)hafnium]", "inhibitor": "BuSH [butanethiol]", "co-reactant": "H₂O [water]", "series": ["Selective deposition: Hf(NMe₂)₄ [tetrakis(dimethylamido)hafnium], after BuSH [butanethiol], on two surfaces. The first is bare W(110), and the second is each member in turn"], "method": "Plane-wave PAW DFT, on periodic slabs. Learned potentials quenched any glass and proposed the poses and paths, and r²SCAN+rVV10 refined the lowest, so it gives the structures, bond lengths and charges. The other functionals' energies are single points on those structures, with hybrids only where the slab has a gap. A lower pose or path may exist, and only a few sorts of first reaction were searched. On a layer those were up to three sorts at what is left of the surface, and one attack on the inhibitor.", "known_errors": "Such calculations failed our test of whether they predict a measured selectivity. A kinetic rule, which we fixed beforehand, turned their energies into a call of growth on one surface, on the other, or with no selectivity. It was right for 22 of 50 published cases (44%), where always saying “no selectivity” is right for 25. Of the 25 selective cases it got 6 and had 3 backwards, and it called 9 of the other 25 selective. Where all the functionals agreed it was right for 19 of 38. On 24 further cases it got 11, as does that same guess. This tests the slabs, the energies and that rule together, and says nothing of any one energy's accuracy. The simpler comparisons of rates that are given here weren't tested themselves, and neither they nor the methods' agreement should be read as a forecast of whether or where a film grows. Each surface is one small, ideal patch, which is taken to stay as it is. A rate is that of the most reactive site that was found, however scarce, so a face with few such sites can seem as reactive as one with many. Steps, grain boundaries, dirt, later reactions, the precursor's decomposition in the gas and the growth of nuclei are left out, so a ratio of first steps' rates isn't a film's selectivity. This method's transition states missed our check against measurements: r²SCAN+rVV10 put 18 of 19, mostly of small molecules on silicon and metals, lower against the gas than experiments do, and was off by 0.38 eV on average (76% of their mean size, or 3.7 decades in a rate at 250 °C), and rev-vdW-DF2 by 0.30 eV (59%). A second check judged r²SCAN+rVV10's mean errors by pass marks that we fixed beforehand. Its measurements are mostly of small molecules, and its desorptions mostly of weakly bound ones, near 200 K. The 55 free-energy barriers to desorption from metals were 22% off, mostly too high, which passes, but is no better than guessing one value for all (rev-vdW-DF2 was 30% off, mostly too low, and misses). Without Au and Ag r²SCAN+rVV10's error is 32%, which would miss. The 31 on bare oxides and graphite were 18% off, which passes (rev-vdW-DF2 was 29% off, and misses). The 20 prefactors of desorption were 1.5 decades off, mostly too high, which only just passes, but is no better than guessing one value for all. The 16 free-energy barriers to a first reaction on metals were 26% off, mostly too low, which misses (rev-vdW-DF2 was 26% off, mostly too low, and misses). The 14 free-energy barriers to a layer's decomposition on metals were 51% off, mostly too high, which misses, and is no better than guessing one value for all (rev-vdW-DF2 was 50% off, and misses). The worst was four times too high, in a perfect layer that left its fragments no free site, and 3 more layers gave no value. The 10 chances that a precursor reacts at a collision were 4.2 decades off, too high in 8, which misses, and is no better than guessing one value for all (rev-vdW-DF2 was 4.0 decades off, too high in 8, and misses). About half of those references are our estimates from the dose that saturates a face, whereas the calculation is for its best site. The 12 chances that H₂ or CH₄ reacts at a collision with a metal were 1.6 decades off, too high in 12, which passes (rev-vdW-DF2 was 1.0 decades off, too high in 10, and passes). The 43 full layers' densities were 27% off, which misses. On metals the outcome was right for 42 of 43 molecules that react on heating, and 18 of 27 that leave whole, which misses. Another 5 of its slowest cases hadn't ended. No rate was checked for a precursor of Mo, Ru or Hf, on a native oxide, or for any precursor on a layer. The nitrided HfO₂ slab isn't in its lowest form. The values here count from the slab as it was prepared, unless they say otherwise. We didn't test whether a state has taken a lower form.", "definitions": "Energies are electronic ones, in eV, with no zero-point term. A binding energy, a top and a reaction energy count from the surface and the molecule apart, and are negative where they lie lower. A reaction's top is its highest saddle, or what stands in for one, and its products may lie higher still. Its barrier is that top above the whole molecule's bound state, as it's given. No barrier was searched between that state and the gas or a path's start, so the desorption barrier is taken as the binding's size. A reaction's values are those of the site where its path was followed, and its product may lie lower at another. A table of the fastest reaction's rates takes each method's own fastest at each temperature. But on a layer each reaction's way in from the gas was followed too, and gives the top where it's the harder step. A layer's loss counts from the intact layer, with any co-reactant apart. It's that of one of the better-held molecules, so a weaker one may go sooner, and the last ones later. A method that has no value for it is given r²SCAN+rVV10's in the fates. Those and the uptakes are a freshly dosed layer's, before any co-reactant. A star marks what is bound to the surface, and ·H a molecule or ligand that has taken up a hydrogen.", "rates": {"about": "Rates are by transition-state theory, from each named method's energies on r²SCAN+rVV10's structures, with a value for each temperature. The spread is the range of the methods' logarithms. rev-vdW-DF2 and optB88-vdW are close kin, so their agreement shows little. Gases are ideal, with their translation, rigid rotation, symmetry number and spin. Calculated vibrations are r²SCAN+rVV10's harmonic ones, of the whole molecule and of the surface's light atoms that it engages. A small imaginary one counts as real, and any under 50 cm⁻¹ is raised to that. Estimated vibrations come from a rule of ours, which turns a gas's rigid motions into soft vibrations and is fitted to calculated ones, so their prefactors are only typical ones. On 919 calculated states, most of them outside that fit, it misses the free energy's thermal part by 12% on average (about 13-fold in a rate at 280 °C), and by far more with bulky ligands, so it's shifted to match a like calculated state where there is one. For a bulky precursor that is bonded or reacting on an insulator's layer, that shift instead comes from fits of ours to how tightly its structure is held, made on about 4,000 calculated states. With each face left out in turn, they miss those states' thermal part by 5% on average (about threefold in a rate at 250 °C). They're less sure in the most crowded states, and at a top that is no saddle. On a conductor's layer the same fits are used, and are less sure, since they were made on insulators. They're corrected there by half of their mean miss on the clean face, for that precursor or else for others. Every site is taken to cover 0.2 nm², to match the calculated one, to ignore its neighbours and to trap each molecule that strikes it while it's empty. Desorption follows from that by detailed balance. “At once” marks a constant over kT/h, about 10¹³ s⁻¹, where this theory fails and no spread is given. A reaction's rate is how fast an unreacted site is converted for good, if that were its only reaction. A product can fall back until its by-product leaves, or until a further step uses it up, which is assumed to take a second. Only the time that a site spends unreacted is counted, so a rate can exceed that step's. A reaction with no barrier, whose product lies below the bound molecule, is taken straight from the gas, with no wait as that molecule, so its rate is an upper limit. A layer's group that leaves as a molecule counts as lost only once it's in the gas. An H atom that splits off an arriving molecule on a metal is assumed not to return. The rate includes the wait for a molecule, so it can't exceed the collisions, and methods that all reach that limit may still differ on the barrier. Tunnelling, other conformers and a weakly bound molecule's free gliding are left out, so the spread isn't the whole error. These are single steps on an ideal face, and not rates of growth.", "celsius": [150, 250, 350], "pressures_Pa": {"precursor": 10, "inhibitor": 100, "co-reactant": 100}}, "surfaces": {"W(110)": {"is": "bare W(110)", "work_function_eV": {"r²SCAN+rVV10": 4.99}}, "nitrided HfO₂": {"is": "aminated monoclinic HfO₂(001), with 3.8 bridging NH₂ and 3.8 bridging OH per nm²", "slab's_band_edges_from_the_vacuum_eV": {"r²SCAN+rVV10": {"highest_filled": -6.02, "lowest_empty": -1.75}, "HSE06-D3(BJ)": {"highest_filled": -6.7, "lowest_empty": -1.33}}}}, "precursor_on_the_clean_surfaces": {"W(110)": {"cell": "1.13 nm², 64 atoms before the gas, 3×3 k-points and 510 eV", "whole_molecule": {"held_by": "3 bonds between its Hf and the face's W and 3 bonds between its N and the face's W", "shortest_distances_Å": {"its Hf to the face's W": 2.97, "its N to the face's W": 2.3}, "its_most_stretched_bond": "Hf–N, by 7%", "bader_charge_of_the_bound_molecule_e": -0.37, "binding_energy_eV": {"r²SCAN+rVV10": -4.02, "rev-vdW-DF2": -3.41, "optB88-vdW": -3.36, "spread": "0.66 eV (16%)"}, "vibrations": "calculated", "desorption": {"log10_prefactor_per_second_at_250_C": 23.8, "log10_rate_constant_per_second": {"r²SCAN+rVV10": [-23.7, -14.6, -8.5], "rev-vdW-DF2": [-16.6, -8.8, -3.6], "optB88-vdW": [-15.9, -8.3, -3.2], "spread": [7.8, 6.3, 5.3]}}}, "fastest_reaction_by_r²SCAN+rVV10_at_250_C": {"equation": "Hf(NMe₂)₄ → C₈H₂₃HfN₄* + H*, by C–H scission", "sort": "scission of one of its C–H bonds", "lengths_at_its_top_Å": {"C–H, parting": 1.48}, "bader_charge_of_the_gas's_atoms_at_its_end_e": -1.24, "reaction_energy_eV": {"r²SCAN+rVV10": -4.89, "rev-vdW-DF2": -4.13, "optB88-vdW": -3.96, "spread": "0.93 eV (19%)"}, "vibrations": "calculated", "log10_prefactor_per_second_at_250_C": 13.2}, "other_reactions": [{"equation": "Hf(NMe₂)₄ → Hf(NMe₂)₃* + NMe₂*", "doubts": ["Some of these results are doubtful; see the notes after them."], "r²SCAN+rVV10": {"reaction_energy_eV": -4.24}, "notes_on_the_results": {"doubts": ["At 250 °C its product mostly falls back.", "One of its bonds parts where no saddle was located, so its saddle is that of another stage."]}}]}, "nitrided HfO₂": {"cell": "1.06 nm², 128 atoms before the gas, 1×1 k-points and 540 eV", "doubts": ["Some of these results are doubtful; see the notes after them."], "whole_molecule": {"held_by": "1 bond between its Hf and the face's O, 1 bond between its N and the face's Hf and 1 bond between its Hf and the face's N", "shortest_distances_Å": {"its Hf to the face's O": 2.12, "its N to the face's Hf": 2.39, "its Hf to the face's N": 2.75}, "its_most_stretched_bond": "Hf–N, by 18%", "bader_charge_of_the_bound_molecule_e": 0.0, "binding_energy_eV": {"r²SCAN+rVV10": -1.55, "rev-vdW-DF2": -0.96, "optB88-vdW": -1.37, "HSE06-D3(BJ)": -1.67, "ωB97M-V": -1.86, "spread": "0.90 eV (58%)"}, "vibrations": "calculated", "desorption": {"log10_prefactor_per_second_at_250_C": 23.9, "log10_rate_constant_per_second": {"r²SCAN+rVV10": [7.2, 10.4, 12.5], "rev-vdW-DF2": ["at once", "at once", "at once"], "optB88-vdW": [9.2, 12.1, "at once"], "HSE06-D3(BJ)": [5.6, 9.1, 11.5], "ωB97M-V": [3.4, 7.3, 10.0]}}}, "fastest_reaction_by_r²SCAN+rVV10_at_250_C": {"equation": "O–H* + Hf(NMe₂)₄ → O–Hf(NMe₂)₃* + HNMe₂", "doubts": ["Some of these results are doubtful; see the notes after them."], "sort": "exchange of its NMe₂ with the face's O–H", "lengths_at_its_top_Å": {"O–H, parting": 1.17, "H–N, forming": 1.36, "Hf–O, forming": 2.13}, "reaction_energy_with_the_by_product_in_the_gas_eV": {"r²SCAN+rVV10": -1.2, "rev-vdW-DF2": -0.94, "optB88-vdW": -1.25, "HSE06-D3(BJ)": -1.39, "ωB97M-V": -1.39, "spread": "0.45 eV (37%)"}, "the_same_with_the_product_settled_to_a_lower_form_which_the_rates_do_not_use_eV": {"r²SCAN+rVV10": -2.01, "rev-vdW-DF2": -1.53, "optB88-vdW": -1.86, "HSE06-D3(BJ)": -2.19, "ωB97M-V": -2.36, "spread": "0.83 eV (41%)"}, "desorption_barrier_of_the_by_product_eV": {"r²SCAN+rVV10": 0.82, "rev-vdW-DF2": 0.62, "optB88-vdW": 0.77, "HSE06-D3(BJ)": 0.71, "ωB97M-V": 0.95, "spread": "0.33 eV (40%)"}, "vibrations": "calculated", "log10_prefactor_per_second_at_250_C": 14.0, "notes_on_the_results": {"doubts": ["Another proposed path, which might be lower, came to nothing in DFT.", "On its path the molecule comes near its periodic image, so the values include that contact."]}}, "other_reactions": [{"equation": "Hf(NMe₂)₄ → HfC₈H₂₄N₄(H)*, with what it took from the face in brackets", "doubts": ["Some of these results are doubtful; see the notes after them."], "r²SCAN+rVV10": {"reaction_energy_eV": -2.02}, "notes_on_the_results": {"doubts": ["At 250 °C its product mostly falls back.", "On its path the molecule comes near its periodic image, so the values include that contact.", "Its reaction energy is that of a lower form of the product, to which no way was calculated."]}}, {"equation": "N–H* + Hf(NMe₂)₄ → N–Hf(NMe₂)₃* + HNMe₂", "r²SCAN+rVV10": {"reaction_energy_with_the_by_product_in_the_gas_eV": -1.12, "the_same_with_the_product_settled_to_a_lower_form_which_the_rates_do_not_use_eV": -1.32}}], "notes_on_the_results": {"doubts": ["The bound molecule comes within 2.5 Å of its periodic image, so its energy includes that contact."]}}}, "inhibitor_on_the_clean_surfaces": {"W(110)": {"cell": "1.13 nm², 64 atoms before the gas, 3×3 k-points and 510 eV", "whole_molecule": {"held_by": "2 bonds between its S and the face's W", "shortest_distances_Å": {"its S to the face's W": 2.42}, "bader_charge_of_the_bound_molecule_e": -0.22, "binding_energy_eV": {"r²SCAN+rVV10": -2.16, "rev-vdW-DF2": -1.87, "optB88-vdW": -1.83, "spread": "0.33 eV (15%)"}, "vibrations": "calculated", "desorption": {"log10_prefactor_per_second_at_250_C": 18.3, "log10_rate_constant_per_second": {"r²SCAN+rVV10": [-6.5, -1.8, 1.4], "rev-vdW-DF2": [-3.0, 1.1, 3.8], "optB88-vdW": [-2.5, 1.5, 4.2], "spread": [4.0]}}}, "fastest_reaction_by_r²SCAN+rVV10_at_250_C": {"equation": "BuSH → SBu* + H*, by S–H scission", "doubts": ["Some of these results are doubtful; see the notes after them."], "sort": "scission of its S–H bond", "bader_charge_of_the_gas's_atoms_at_its_end_e": -1.09, "reaction_energy_eV": {"r²SCAN+rVV10": -3.86, "rev-vdW-DF2": -3.41, "optB88-vdW": -3.32, "spread": "0.54 eV (14%)"}, "vibrations": "calculated", "notes_on_the_results": {"doubts": ["No barrier was found on the path to its product, so its rate is an upper limit."]}}, "other_reactions": [{"equation": "BuSH → C₄H₉* + S* + H*, in which further bonds part too", "doubts": ["Some of these results are doubtful; see the notes after them."], "r²SCAN+rVV10": {"reaction_energy_eV": -5.55}, "notes_on_the_results": {"doubts": ["Bonds other than its own changed too, and the energies include that.", "A path with a saddle 0.62 eV lower was passed over, for its poorer product or its other stages.", "Its reaction energy is that of a lower form of the product, to which no way was calculated."]}}]}, "nitrided HfO₂": {"cell": "1.06 nm², 128 atoms before the gas, 1×1 k-points and 540 eV", "whole_molecule": {"held_by": "1 bond between its S and the face's Hf and 1 hydrogen bond between its S and the face's H", "shortest_distances_Å": {"its S to the face's Hf": 2.99, "its S to the face's H": 2.44}, "bader_charge_of_the_bound_molecule_e": 0.04, "binding_energy_eV": {"r²SCAN+rVV10": -0.86, "rev-vdW-DF2": -0.69, "optB88-vdW": -0.87, "HSE06-D3(BJ)": -0.96, "ωB97M-V": -0.91, "spread": "0.27 eV (31%)"}, "vibrations": "calculated", "desorption": {"log10_prefactor_per_second_at_250_C": 17.7, "log10_rate_constant_per_second": {"r²SCAN+rVV10": [8.9, 10.6, 11.7], "rev-vdW-DF2": [10.8, 12.2, 13.0], "optB88-vdW": [8.7, 10.4, 11.6], "HSE06-D3(BJ)": [7.7, 9.6, 10.9], "ωB97M-V": [8.3, 10.1, 11.3], "spread": [3.1, 2.6, 2.1]}}}, "fastest_reaction_by_r²SCAN+rVV10_at_250_C": {"equation": "NH₂* + BuSH → SBu* + NH₃", "sort": "condensation of its S–H with the face's N–H group", "lengths_at_its_top_Å": {"S–H, parting": 1.6, "H–N, forming": 1.38, "Hf–S, forming": 2.83}, "reaction_energy_with_the_by_product_in_the_gas_eV": {"r²SCAN+rVV10": -0.08, "rev-vdW-DF2": -0.01, "optB88-vdW": -0.13, "HSE06-D3(BJ)": -0.25, "ωB97M-V": -0.08, "spread": "0.24 eV"}, "the_same_with_the_product_settled_to_a_lower_form_which_the_rates_do_not_use_eV": {"r²SCAN+rVV10": -0.25, "rev-vdW-DF2": -0.19, "optB88-vdW": -0.29, "HSE06-D3(BJ)": -0.42, "ωB97M-V": -0.25, "spread": "0.23 eV (92%)"}, "desorption_barrier_of_the_by_product_eV": {"r²SCAN+rVV10": 0.56, "rev-vdW-DF2": 0.47, "optB88-vdW": 0.5, "HSE06-D3(BJ)": 0.52, "ωB97M-V": 0.54, "spread": "0.09 eV (16%)"}, "vibrations": "calculated", "log10_prefactor_per_second_at_250_C": 12.5}, "other_reactions": [{"equation": "BuSH → SBu* + H*, by S–H scission", "doubts": ["Some of these results are doubtful; see the notes after them."], "r²SCAN+rVV10": {"reaction_energy_eV": -0.81}, "notes_on_the_results": {"doubts": ["At 250 °C its product mostly falls back.", "Its reaction energy is that of a lower form of the product, to which no way was calculated."]}}]}}, "inhibitor_layers": {"W(110)": {"form": "a layer of C₄H₉S from BuSH, held by S–W bonds (BuSH → C₄H₉S* + ½ H₂)", "molecules_in_the_cell": 9, "molecules_per_nm2": 6.1, "height_Å": 8.1, "bonds_to_the_face": {"S–W": {"for_each_molecule": 2.9, "mean_Å": 2.48}}, "share_of_the_face_hidden_from_above": 0.99, "widest_opening_from_above_Å": 0.4, "widest_opening_with_one_missing_Å": 3.0, "energy_of_adding_the_first_eV": {"r²SCAN+rVV10": -2.84, "rev-vdW-DF2": -2.58, "optB88-vdW": -2.56, "spread": "0.28 eV (10%)"}, "loss_by_heat": {"equation": "C₄H₉S* → C₄H₉* + S*", "doubts": ["Some of these results are doubtful; see the notes after them."], "vibrations": "calculated and estimated", "notes_on_the_results": {"doubts": ["By r²SCAN+rVV10 at 250 °C its product mostly falls back, so its rate of crossing is an upper limit on its decomposing by this path.", "In C₄H₉S* → C₄H₉* + S* nothing was followed to the gas. Its products were reached by no joined path, and may still lie far above their lowest places. So the molecule may decompose nearly as fast as it crosses that top.", "Its reaction energy is that of a lower form of the product, to which no way was calculated.", "The layer is crowded, in that its weakest molecule gains 0.6 eV less than a lone one in r²SCAN+rVV10. Any one molecule's loss can relieve that, so a fast loss may only thin the layer."]}}, "loss_by_H₂O": {"equation": "C₄H₉S* + H₂O → BuSH + OH*", "doubts": ["Some of these results are doubtful; see the notes after them."], "note": "In r²SCAN+rVV10 its top is crossed far faster than this, and the rate is set by the escape of what leaves.", "vibrations": "calculated", "notes_on_the_results": {"doubts": ["This is of H₂O's binding. The face has rearranged under the bound molecule, in that 1 of its W–S bonds parted. The binding includes that, and no barrier to it was searched for.", "The layer is crowded, in that its weakest molecule gains 0.6 eV less than a lone one in r²SCAN+rVV10. Any one molecule's loss can relieve that, so a fast loss may only thin the layer."]}}}, "nitrided HfO₂": {"form": "a layer of C₄H₉S from BuSH, held by S–Hf bonds, in place of some of the face's NH₂ (BuSH + NH₂* → C₄H₉S* + NH₃)", "molecules_in_the_cell": 4, "molecules_per_nm2": 3.8, "height_Å": 5.0, "bonds_to_the_face": {"S–Hf": {"for_each_molecule": 2.0, "mean_Å": 2.69}}, "share_of_the_face_hidden_from_above": 0.94, "widest_opening_from_above_Å": 0.5, "widest_opening_with_one_missing_Å": 3.0, "face's_protons_left_in_the_cell": {"O–H": 4}, "energy_of_adding_the_first_eV": {"r²SCAN+rVV10": -0.26, "rev-vdW-DF2": -0.2, "optB88-vdW": -0.31, "HSE06-D3(BJ)": -0.44, "ωB97M-V": -0.27, "spread": "0.24 eV (92%)"}, "loss_by_heat": {"equation": "C₄H₉S* + H* → BuSH", "reaction_energy_with_the_by_product_in_the_gas_eV": {"r²SCAN+rVV10": 1.84, "rev-vdW-DF2": 1.53, "optB88-vdW": 1.7, "HSE06-D3(BJ)": 2.06, "ωB97M-V": 1.98, "spread": "0.53 eV (29%)"}, "vibrations": "calculated", "notes_on_the_results": {"doubts": ["A path with a saddle 0.20 eV lower was passed over, for its poorer product or its other stages."]}}}}, "precursor_on_a_full_layer": {"W(110)": {"note": "These take the layer as given, though r²SCAN+rVV10 doesn't show it to stay at 150 or 250 or 350 °C.", "cell": "1.48 nm², with 210 atoms in the slab and its layer, 2×2 k-points and a cutoff of 510 eV", "whole_molecule": {"held_by": "no bond or hydrogen bond, going by distances", "shortest_distances_Å": {"its H to an inhibitor's H": 2.23}, "height_of_its_Hf_above_the_undisturbed_layer's_highest_heavy_atom_Å": 4.3, "bader_charge_of_the_bound_molecule_e": 0.01, "binding_energy_eV": {"r²SCAN+rVV10": -0.49, "rev-vdW-DF2": -0.42, "optB88-vdW": -0.67, "spread": "0.25 eV (51%)"}, "vibrations": "estimated", "desorption": {"log10_rate_constant_per_second": {"r²SCAN+rVV10": ["at once", "at once", "at once"], "rev-vdW-DF2": ["at once", "at once", "at once"], "optB88-vdW": [12.4, "at once", "at once"]}}}}, "nitrided HfO₂": {"note": "These take the layer as given, though r²SCAN+rVV10 doesn't show it to stay at 250 or 350 °C.", "cell": "1.06 nm², with 172 atoms in the slab and its layer, 1×1 k-points and a cutoff of 540 eV", "not_searched": ["The layer leaves no site for exchange of its NMe₂ with the face's N–H.", "The clean face's reaction Hf(NMe₂)₄ → HfC₈H₂₄N₄(H)*, with what it took from the face in brackets wasn't searched here."], "whole_molecule": {"held_by": "no bond or hydrogen bond, going by distances", "shortest_distances_Å": {"its Hf to an inhibitor's H": 3.06}, "bader_charge_of_the_bound_molecule_e": 0.02, "binding_energy_eV": {"r²SCAN+rVV10": -0.63, "rev-vdW-DF2": -0.53, "optB88-vdW": -0.84, "HSE06-D3(BJ)": -0.63, "ωB97M-V": -0.72, "spread": "0.31 eV (49%)"}, "vibrations": "estimated", "desorption": {"log10_rate_constant_per_second": {"r²SCAN+rVV10": [12.9, "at once", "at once"], "rev-vdW-DF2": ["at once", "at once", "at once"], "optB88-vdW": [10.4, 12.1, "at once"], "HSE06-D3(BJ)": [12.9, "at once", "at once"], "ωB97M-V": [11.8, "at once", "at once"]}}}, "fastest_reaction_by_r²SCAN+rVV10_at_250_C": {"equation": "O–H* + Hf(NMe₂)₄ → O–Hf(NMe₂)₃* + HNMe₂", "doubts": ["Some of these results are doubtful; see the notes after them."], "sort": "exchange of its NMe₂ with the face's O–H", "lengths_at_its_top_Å": {"O–H, parting": 1.16, "H–N, forming": 1.37, "Hf–O, forming": 2.47}, "reaction_energy_with_the_by_product_in_the_gas_eV": {"r²SCAN+rVV10": 1.53, "rev-vdW-DF2": 1.48, "optB88-vdW": 1.07, "HSE06-D3(BJ)": 1.43, "ωB97M-V": 1.36, "spread": "0.46 eV (30%)"}, "desorption_barrier_of_the_by_product_eV": {"r²SCAN+rVV10": 0.31, "rev-vdW-DF2": 0.06, "optB88-vdW": 0.17, "HSE06-D3(BJ)": 0.1, "ωB97M-V": 0.42, "spread": "0.36 eV (116%)"}, "vibrations": "estimated", "log10_prefactor_per_second_at_250_C": 8.3, "notes_on_the_results": {"doubts": ["Its saddle wasn't followed down to the reactants and the products.", "The search drew one of the face's own O atoms 3.2 Å up, and the energies include that. No barrier to that was calculated.", "The search drew one of the face's own O atoms 3.1 Å up in the products, and the energies include that. No barrier to that was calculated.", "Other bonds changed too, or an inhibitor was pushed up, and the energies include that."]}}}}, "precursor_on_a_layer_with_one_molecule_missing": {"W(110)": {"note": "These take the layer as given, though r²SCAN+rVV10 doesn't show it to stay at 150 or 250 or 350 °C.", "cell": "1.48 nm², with 196 atoms in the slab and its layer, 2×2 k-points and a cutoff of 510 eV", "whole_molecule": {"held_by": "no bond or hydrogen bond, going by distances", "shortest_distances_Å": {"its N to an inhibitor's H": 2.6}, "height_of_its_Hf_above_the_undisturbed_layer's_highest_heavy_atom_Å": 3.1, "bader_charge_of_the_bound_molecule_e": 0.01, "binding_energy_eV": {"r²SCAN+rVV10": -0.66, "rev-vdW-DF2": -0.57, "optB88-vdW": -0.87, "spread": "0.30 eV (45%)"}, "vibrations": "estimated", "desorption": {"log10_rate_constant_per_second": {"r²SCAN+rVV10": [12.6, "at once", "at once"], "rev-vdW-DF2": ["at once", "at once", "at once"], "optB88-vdW": [10.1, 11.8, 13.0]}}}, "fastest_reaction_by_r²SCAN+rVV10_at_250_C": {"equation": "Hf(NMe₂)₄ → C₈H₂₃HfN₄* + H*, by C–H scission", "doubts": ["Its way in between the inhibitors wasn't followed all the way from the gas, and may have a higher point.", "Some of these results are doubtful; see the notes after them."], "sort": "scission of one of its C–H bonds", "lengths_at_its_top_Å": {"C–H, parting": 1.94}, "reaction_energy_eV": {"r²SCAN+rVV10": 0.34, "rev-vdW-DF2": 0.52, "optB88-vdW": 0.22, "spread": "0.30 eV (88%)"}, "vibrations": "estimated", "log10_prefactor_per_second_at_250_C": 8.5, "notes_on_the_results": {"doubts": ["Its saddle wasn't followed down to the reactants and the products.", "Its product has a HfC₈H₂₃N₄ with no bond to the face or the layer. Whether that would stay wasn't calculated.", "The search met a form of the layer that lies 0.20 eV below the one that it was given, and its energies count from that."]}}, "notes_on_the_results": {"doubts": ["The search met a form of the layer that lies 0.20 eV below the one that it was given, and its energies count from that."]}}, "nitrided HfO₂": {"note": "These take the layer as given, though r²SCAN+rVV10 doesn't show it to stay at 250 or 350 °C.", "cell": "1.06 nm², with 161 atoms in the slab and its layer, 1×1 k-points and a cutoff of 540 eV", "not_searched": ["The clean face's reaction Hf(NMe₂)₄ → HfC₈H₂₄N₄(H)*, with what it took from the face in brackets wasn't searched here."], "whole_molecule": {"held_by": "no bond or hydrogen bond, going by distances", "shortest_distances_Å": {"its H to an inhibitor's H": 2.05}, "height_of_its_Hf_above_the_undisturbed_layer's_highest_heavy_atom_Å": 1.3, "bader_charge_of_the_bound_molecule_e": 0.01, "binding_energy_eV": {"r²SCAN+rVV10": -0.98, "rev-vdW-DF2": -0.87, "optB88-vdW": -1.28, "HSE06-D3(BJ)": -1.1, "ωB97M-V": -1.13, "spread": "0.41 eV (42%)"}, "vibrations": "estimated", "desorption": {"log10_prefactor_per_second_at_250_C": 19.1, "log10_rate_constant_per_second": {"r²SCAN+rVV10": [8.7, 10.7, 12.0], "rev-vdW-DF2": [10.1, 11.8, 13.0], "optB88-vdW": [5.1, 7.8, 9.6], "HSE06-D3(BJ)": [7.3, 9.6, 11.1], "ωB97M-V": [6.9, 9.3, 10.8], "spread": [5.0, 4.0, 3.4]}}}, "fastest_reaction_by_r²SCAN+rVV10_at_250_C": {"sort": "exchange of its NMe₂ with the face's O–H", "lengths_at_its_top_Å": {"O–H, parting": 1.13, "H–N, forming": 1.55, "Hf–O, forming": 3.74}, "reaction_energy_with_the_by_product_in_the_gas_eV": {"r²SCAN+rVV10": -0.62, "rev-vdW-DF2": -0.35, "optB88-vdW": -0.71, "HSE06-D3(BJ)": -0.67, "ωB97M-V": -0.82, "spread": "0.47 eV (76%)"}, "vibrations": "calculated and estimated", "log10_prefactor_per_second_at_250_C": 8.9, "notes_on_the_results": {"doubts": ["In DFT its products didn't keep the equation's bonds while they lay together on the surface, so only their energy apart is given."]}}, "other_reactions": [{"doubts": ["Some of these results are doubtful; see the notes after them."], "r²SCAN+rVV10": {"reaction_energy_with_the_by_product_in_the_gas_eV": 0.36}, "notes_on_the_results": {"doubts": ["Other bonds changed too, or an inhibitor was pushed up, and the energies include that."]}}]}}, "comparison": {"about": "These are calculated steps on ideal slabs, and no forecast of whether or where a film grows, even where the methods agree. A rule that we built on such steps called 22 of 50 published cases of selective deposition rightly (44%), where always saying “no selectivity” gets 25. What follows comes from the same states as the rates above. The precursor's uptake is how often an empty site gains it for at least a second. Where the bound molecule stays that long, every collision is assumed to count, less any that a calculated saddle before that state turns back. Otherwise it's the collisions times the chance of its likeliest reaction that leaves its central atom there. It has a range where a product can fall back or carry that atom off, or where the whole molecule, if it ignored its neighbours, would fill most sites but leaves within a second, as the further step that uses that state up takes a second or no time. Where r²SCAN+rVV10 has a by-product leave within that second, its calculated exit is the further step, and gives no range. By our own criterion the inhibitor stays where a lone molecule takes the layer's form within 100 s at 100 Pa, and then can't return to the gas within a second. A form that loses an H to a metal, or an acidic one to a bare metallic nitride's N or a metal's adsorbed O (whose hop to the metal is assumed), stays instead unless it's over 0.2 eV uphill in free energy, with that H adsorbed or gone as H₂ at 0.1 Pa, and always where we lack the H's energy. The layer is then taken to be complete, unless heat removes one of its molecules, or takes one over the top of a scission on a metal (other than a β hydrogen's), within a second, which may only thin it, and the precursor then has no rate. Nor has it where a form that wouldn't last crosses such a top, or loses one of two fragments other than H, sooner than it returns to the gas. Otherwise, where no form stays the surface is taken to be clean, though a few molecules may still break there, and where only another form does, whose layer wasn't calculated, the precursor has no rate. A layer is full by our own cut-off on what a further molecule gains, and a missing molecule's site is as it was before the inhibitor came. Further bonds, cross-links and reactions of a molecule's leftover ligands are left out, and only a few sorts of loss were searched. A form that has given off a by-product is assumed not to return, though on a hydroxylated oxide it might, by taking a neighbouring OH's proton.", "the_inhibitor's_fate": {"W(110)": {"r²SCAN+rVV10": ["thins or decomposes", "thins or decomposes", "thins or decomposes"], "rev-vdW-DF2": ["thins or decomposes", "thins or decomposes", "thins or decomposes"], "optB88-vdW": ["thins or decomposes", "thins or decomposes", "thins or decomposes"]}, "nitrided HfO₂": {"r²SCAN+rVV10": ["stays", "thins or decomposes", "thins or decomposes"], "rev-vdW-DF2": ["thins or decomposes", "thins or decomposes", "thins or decomposes"], "optB88-vdW": ["thins or decomposes", "thins or decomposes", "thins or decomposes"], "HSE06-D3(BJ)": ["stays", "thins or decomposes", "thins or decomposes"], "ωB97M-V": ["stays", "thins or decomposes", "thins or decomposes"]}}, "log10_of_the_precursor's_uptake_on_W(110)_over_that_on_nitrided HfO₂": {"without the inhibitor": {"r²SCAN+rVV10": [0.0, 0.0, 0.3], "rev-vdW-DF2": [1.5, 3.1, 4.2], "optB88-vdW": [0.0, 0.1, 1.2], "spread": [1.5, 3.1]}}, "at_250_C": {"without the inhibitor": "By r²SCAN+rVV10, on W(110) the precursor binds by 4.0 eV and stays, and is assumed to be taken up at every collision, which is an upper limit, as any barrier on its way in is left out. On nitrided HfO₂ the precursor is taken up by reacting (O–H* + Hf(NMe₂)₄ → O–Hf(NMe₂)₃* + HNMe₂), at about 10^4 s⁻¹. Its calculated uptake is within tenfold on the two by r²SCAN+rVV10 and optB88-vdW, but at least tenfold faster on W(110) by rev-vdW-DF2. It's over 1 s⁻¹ on both by all 3 methods."}}}